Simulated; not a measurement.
{"material": "amorphous La₃₆Ti₃₅Al₂₉ oxide", "family": "amorphous high-κ oxides", "design": {"base": "Al", "second": "Ti", "second_percent": 35, "third": "La", "third_percent": 36, "fourth": null, "fourth_percent": 0, "nitrogen": 0}, "nominal_atomic_percent": {"Al": 10.84, "La": 13.46, "O": 62.62, "Ti": 13.08}, "method": "One cell of this glass, which learned potentials quenched from the melt and DFT then relaxed. One cell's values scatter about the glass's. Springs kept the hot anions from pairing. So fast a quench leaves more disorder than a real glass has, and the composition may really crystallise or unmix. VASP then calculated the cells in r²SCAN+rVV10 at one k-point, without spin. A cell counts as relaxed if no force is over 0.15 eV/Å. A learned potential proposes how the ions follow a strain or a field, and directions in which it slides are pinned. That can leave one cell's modulus a fifth too high. The moduli are Voigt's averages, an upper bound. Neighbours are counted within 1.32 times the cation's usual distance to its three nearest anions, and their means are over the cations. The mean bond length averages each kind of bond's median. The formation energy is from the elements' crystals and molecules, whose runs had their own cutoff and k-meshes, with no correction. The electrons' responses are plain r²SCAN's. The spectrum is of independent electrons on a finer mesh, with the empty bands raised by HSE06's shift. Tauc's line is fitted where α is 30,000 to 200,000 per cm, and no gap is given where it ends well below the cells' lowest transitions. The index is at 633 nm, from ε∞ in a finite field, with that spectrum's dispersion.", "check_against_measurements": {"summary": "Against measurements on dense films and bulk glasses of oxides and oxynitrides, this method's mean error, and its root-mean-square error in a change, were: density 1% low and 5% (45 cases); Young's modulus 18% low and 21% (29 cases); index 1% high and 3% (34 cases); dielectric constant κ 3% low and 37% (76 cases); Tauc gap 13% low and 23% (31 cases, and 1 with no value). Over amorphous materials of all sorts, they were 1% high and 2% for 50 bond lengths, and 1% high and 13% for 53 coordination numbers. No formation energy or thermal conductivity was compared.", "properties": {"density": {"bar": "met", "least_change_taken_as_resolved": "12%"}, "Young's modulus": {"bar": "missed, with an error in a change of 21% (23% among films), against a bar of 11% and 64% for predicting no change", "least_change_taken_as_resolved": "26%"}, "refractive index": {"bar": "missed, with an error in a change of 4.1% among films, against a bar of 3.5% and 19% for predicting no change", "least_change_taken_as_resolved": "7%"}, "dielectric constant κ": {"bar": "missed, with an error in a change of 37% (45% among films), against a bar of 15% and 90% for predicting no change", "least_change_taken_as_resolved": "57%"}, "Tauc gap": {"bar": "missed, with an error in a change of 23%, against a bar of 9% and 39% for predicting no change", "least_change_taken_as_resolved": "26%"}, "mean bond length": {"bar": "missed, with an error in a change of 2.7% among films, against a bar of 2% and 22% for predicting no change", "least_change_taken_as_resolved": "4%"}, "mean coordination number": {"bar": "missed, with an error in a change of 13% (15% among films), against a bar of 10% and 69% for predicting no change", "least_change_taken_as_resolved": "17%"}}}, "known_limit": "In the comparison with measurements, five of nine films with much La or Zr had a calculated κ of 1.6 to 1.8 times the measured one, though two of LaLuO₃ had a third too little. So a rise in κ that comes from adding either may not be real.", "atoms_in_the_cell": {"Al": 11, "La": 13, "O": 62, "Ti": 13}, "density_g_per_cm3": 4.785, "youngs_modulus_gpa": 123.779, "mean_coordination": 6.054, "mean_bond_length_angstrom": 2.175, "formation_energy_ev_per_atom": -3.513, "static_dielectric_constant": 18.511, "refractive_index": 2.045, "tauc_gap_ev": 4.736, "bulk_modulus_gpa": 100.58, "shear_modulus_gpa": 47.795, "electronic_dielectric_constant": 4.035, "hse06_gap_between_levels_at_gamma_ev": 4.63, "failures": [], "structure_from_the_learned_potential": {"cubic_cell_side_angstrom": 10.914, "positions_angstrom": {"Al": [[8.323, 1.721, 9.261], [0.2, 0.261, 9.331], [0.64, 6.42, 9.275], [7.237, 0.605, 4.931], [0.394, 6.208, 1.603], [3.673, 9.915, 0.881], [0.881, 0.705, 1.618], [9.905, 7.927, 3.207], [4.189, 0.331, 3.909], [2.186, 0.49, 6.533], [2.955, 3.547, 5.65]], "La": [[9.12, 5.287, 7.81], [3.439, 8.878, 8.407], [8.541, 1.297, 1.797], [6.365, 8.912, 2.846], [7.872, 9.45, 7.897], [6.515, 3.272, 6.421], [0.036, 8.711, 6.981], [2.461, 8.617, 3.872], [0.076, 3.4, 0.052], [7.684, 4.76, 1.192], [3.72, 6.551, 0.622], [10.356, 4.198, 4.23], [4.572, 2.537, 10.648]], "O": [[10.857, 9.1, 4.167], [9.435, 0.423, 8.586], [8.308, 10.712, 3.714], [4.727, 7.013, 9.284], [6.541, 5.154, 7.656], [2.543, 3.398, 9.676], [10.073, 7.272, 8.869], [5.498, 4.782, 10.632], [10.807, 0.932, 0.165], [6.732, 0.645, 6.714], [9.852, 5.717, 0.519], [6.86, 0.795, 9.597], [7.899, 9.01, 10.229], [1.812, 10.159, 1.476], [3.003, 6.223, 4.772], [8.237, 7.356, 6.787], [4.397, 0.192, 10.692], [0.342, 4.719, 8.915], [8.299, 7.746, 3.955], [2.857, 8.687, 10.735], [1.818, 3.469, 4.301], [1.401, 10.496, 8.001], [5.23, 8.775, 0.61], [4.079, 10.028, 2.607], [8.921, 1.594, 5.41], [2.253, 8.32, 6.199], [6.66, 2.186, 4.236], [8.322, 4.98, 5.459], [3.857, 0.076, 7.322], [0.454, 1.994, 8.658], [10.458, 6.271, 3.194], [0.281, 9.468, 10.021], [8.482, 2.791, 7.857], [1.206, 4.593, 1.863], [1.695, 7.455, 2.095], [7.655, 7.213, 1.345], [5.801, 6.951, 5.138], [2.789, 10.879, 4.903], [2.53, 4.678, 6.954], [4.532, 7.151, 2.774], [10.7, 0.778, 2.981], [5.172, 2.394, 8.314], [5.693, 9.685, 8.662], [6.906, 10.642, 1.302], [8.679, 2.756, 10.622], [1.947, 2.1, 1.413], [1.907, 6.997, 8.237], [10.165, 8.259, 1.401], [3.953, 4.36, 2.192], [0.342, 0.64, 5.933], [9.301, 3.424, 2.328], [10.72, 3.448, 6.55], [2.481, 2.245, 6.755], [7.765, 6.184, 9.839], [6.295, 2.725, 1.574], [9.183, 9.911, 6.063], [6.264, 4.916, 3.303], [5.751, 10.62, 4.459], [1.228, 6.687, 10.871], [0.248, 6.348, 6.113], [4.567, 3.966, 5.036], [4.011, 1.97, 3.233]], "Ti": [[4.736, 5.886, 4.074], [1.04, 8.676, 0.497], [7.625, 6.664, 5.267], [10.035, 10.822, 4.604], [8.788, 7.494, 0.05], [10.008, 1.872, 6.901], [6.262, 10.04, 10.657], [1.631, 3.373, 8.16], [6.053, 5.83, 9.247], [5.52, 3.145, 3.163], [1.989, 6.398, 6.39], [2.475, 3.405, 2.597], [5.424, 0.61, 8.013]]}}, "structure_relaxed_by_dft": {"cubic_cell_side_angstrom": 10.885, "positions_angstrom": {"Al": [[8.293, 1.716, 9.229], [0.207, 0.268, 9.334], [0.621, 6.417, 9.271], [7.232, 0.591, 4.902], [0.379, 6.164, 1.617], [3.662, 9.864, 0.885], [0.894, 0.709, 1.626], [9.885, 7.905, 3.207], [4.173, 0.331, 3.894], [2.191, 0.493, 6.524], [2.954, 3.554, 5.652]], "La": [[9.105, 5.275, 7.771], [3.416, 8.885, 8.427], [8.52, 1.29, 1.786], [6.331, 8.865, 2.838], [7.859, 9.4, 7.878], [6.517, 3.262, 6.384], [0.042, 8.721, 7.006], [2.457, 8.595, 3.874], [0.082, 3.393, 0.055], [7.664, 4.734, 1.157], [3.699, 6.479, 0.6], [10.33, 4.137, 4.216], [4.556, 2.514, 10.605]], "O": [[10.842, 9.075, 4.163], [9.424, 0.429, 8.558], [8.311, 10.68, 3.696], [4.697, 6.986, 9.255], [6.52, 5.156, 7.603], [2.546, 3.438, 9.668], [10.027, 7.264, 8.854], [5.474, 4.761, 10.592], [10.771, 0.924, 0.188], [6.735, 0.658, 6.676], [9.824, 5.708, 0.51], [6.839, 0.787, 9.574], [7.871, 8.987, 10.211], [1.805, 10.125, 1.48], [3.014, 6.224, 4.786], [8.202, 7.34, 6.747], [4.358, 0.163, 10.641], [0.335, 4.719, 8.906], [8.275, 7.751, 3.931], [2.83, 8.639, 10.735], [1.824, 3.465, 4.303], [1.43, 10.493, 8.032], [5.206, 8.74, 0.602], [4.062, 9.992, 2.607], [8.943, 1.616, 5.368], [2.241, 8.334, 6.204], [6.67, 2.172, 4.203], [8.321, 4.954, 5.43], [3.865, 0.069, 7.271], [0.466, 1.997, 8.666], [10.387, 6.232, 3.191], [0.259, 9.437, 10.01], [8.462, 2.783, 7.827], [1.207, 4.57, 1.872], [1.615, 7.447, 2.122], [7.592, 7.177, 1.332], [5.805, 6.941, 5.05], [2.773, 10.868, 4.884], [2.519, 4.685, 6.95], [4.483, 7.126, 2.738], [10.702, 0.805, 2.998], [5.176, 2.386, 8.274], [5.694, 9.649, 8.621], [6.874, 10.611, 1.303], [8.659, 2.763, 10.579], [1.969, 2.088, 1.393], [1.874, 7.017, 8.234], [10.091, 8.258, 1.409], [3.95, 4.368, 2.19], [0.35, 0.605, 5.964], [9.281, 3.411, 2.303], [10.725, 3.44, 6.553], [2.484, 2.248, 6.753], [7.737, 6.162, 9.793], [6.274, 2.697, 1.541], [9.139, 9.905, 6.043], [6.259, 4.89, 3.273], [5.735, 10.59, 4.442], [1.221, 6.654, 10.865], [0.241, 6.351, 6.117], [4.56, 3.955, 5.021], [4.003, 1.966, 3.214]], "Ti": [[4.713, 5.861, 4.029], [1.023, 8.648, 0.525], [7.62, 6.639, 5.219], [10.028, 10.794, 4.587], [8.749, 7.474, 0.059], [9.99, 1.86, 6.89], [6.242, 10.003, 10.629], [1.625, 3.384, 8.148], [6.027, 5.811, 9.199], [5.525, 3.13, 3.136], [1.983, 6.41, 6.393], [2.486, 3.382, 2.599], [5.425, 0.602, 7.969]]}}, "run_times": ["melt and quench on the learned potential PET-MAD-S 1.6 (with VASP's single points, to correct its pressure), 6 runs (99 atoms): 4,095 to 9,598 s each on 4 vCPUs (AMD EPYC, Intel Xeon).", "r²SCAN+rVV10 relaxation in VASP, 6 runs (99 atoms): 431 to 2,386 s each on 16 vCPUs (AMD EPYC, Intel Xeon).", "r²SCAN response to a field in VASP, 4 runs (99 atoms): 2,278 to 3,212 s each on 16 vCPUs (AMD EPYC).", "r²SCAN+rVV10 force constants in VASP, 4 runs (99 atoms): 881 to 1,585 s each on 16 vCPUs (AMD EPYC).", "r²SCAN+rVV10 elastic constants in VASP, 6 runs (99 atoms): 1,432 to 3,209 s each on 16 vCPUs (AMD EPYC, Intel Xeon).", "HSE06 levels in VASP, 4 runs (99 atoms): 334 to 577 s each on 16 vCPUs (AMD EPYC).", "r²SCAN optical spectrum in VASP, 4 runs (99 atoms): 948 to 1,152 s each on 16 vCPUs (AMD EPYC, Intel Xeon)."]}